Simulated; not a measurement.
{"formula": "Ag4In2Al", "space_group": "Cm", "property": "plasma frequency and Fermi velocity", "method": {"name": "r²SCAN", "program": "The DFT code and BoltzTraP2 26.3.1", "known_error": "In our tests on 28 metals, its plasma frequencies missed the measured ones by 13% in the median and were mostly too high, most of all in the magnets Fe and FeSn, at 1.7 and 2.6 times the measured."}, "notes": ["BoltzTraP2 interpolated the bands from 6176 irreducible k-points. The sums over the Fermi surface are at 300 K, without spin–orbit coupling. The plasma frequency is Drude's, unscreened. All electrons are taken to have one mean free path λ, which isn't calculated. Correlations that make electrons heavier are left out."], "structure": {"cell": {"a": 5.3, "b": 3.099, "c": 16.08, "beta": 90.34}, "sites": [["Ag", "2a", 0, 0, 0], ["Ag", "2a", 0.0055, 0, 0.2573], ["Ag", "2a", 0.3444, 0, 0.3991], ["Ag", "2a", 0.3526, 0, 0.6976], ["In", "2a", 0.6776, 0, 0.8473], ["In", "2a", 0.6821, 0, 0.5481], ["Al", "2a", 0.6686, 0, 0.1294]], "relaxed_in": "r²SCAN", "starting_structure": "a calculated one from the Alexandria database"}, "values": {"plasma_frequency_eV": 6.98, "rms_fermi_velocity_1e5_m_per_s": 11.0, "resistivity_times_mean_free_path_1e-16_ohm_m2": 11.8, "lowest_plasma_frequency_eV": 6.52, "highest_plasma_frequency_eV": 7.31, "resistivity_times_mean_free_path_along_best_axis_1e-16_ohm_m2": 10.3, "resistivity_times_mean_free_path_along_worst_axis_1e-16_ohm_m2": 15.1}, "ground_state": {"method": "r²SCAN", "program": "dft", "energy_above_hull_meV_per_atom": 84, "magnetic_order": "none"}, "notes_on_the_results": {"notes": ["The plasma frequency is 7.31 eV along b, 7.08 along a and 6.52 along c, with a root mean square of 6.98. On their own k-mesh, these sums have 0.29 states per eV and atom at the Fermi level.", "The resistivity times λ is 10.3 × 10⁻¹⁶ Ω m² along b, 10.9 along a and 15.1 along c, with a harmonic mean of 11.8.", "The remaining notes are on the crystal's structure and ground state.", "The crystal's relaxation began in space group P1 with 7 atoms in the primitive cell, and ended within 0.03 Å of the higher symmetry of space group Cm."]}, "run_times": {"this_property": ["r²SCAN single point with band energies, 12 runs (7 atoms, 364 k-points): from 20 s (bands at 320 k-points) to 62 s (bands at 1,235 k-points) on 16 vCPUs (AMD EPYC), summing to 6.4 min.", "BoltzTraP2, band interpolation and Boltzmann transport, 3 runs (7 atoms, 6 bands): from 9 s (331 irreducible k-points) to 31 s (2,252 irreducible k-points) on 4 vCPUs (AMD EPYC), summing to 53 s.", "BoltzTraP2, band interpolation and Boltzmann transport (7 atoms, 6 bands, 6,176 irreducible k-points): 85 s on 32 vCPUs (AMD EPYC).", "Together these used 2.5 vCPU-hours."]}}